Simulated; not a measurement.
{"formula": "Ti2CN", "space_group": "P4/mmm", "property": "barrier to an atom's migration", "of": {"atom": "N", "mechanism": "vacancy", "path": "the easiest"}, "method": {"name": "r²SCAN in a supercell, on paths from nudged elastic bands in the learned potential PET-MAD", "program": "The DFT code, with UPET 0.3.1 and ASE 3.30 for the paths"}, "notes": ["The barrier is the least energy, above the lowest form of one isolated vacancy, at which the hops that were found join into an endless path. The energy to make the vacancy, its binding to other defects, and zero-point motion are left out.", "The supercell has 64 atoms and repeats every 8.6 Å, with the crystal's lattice held. The vacancy is neutral, since the crystal is a metal.", "The potential's own values and the size corrections come from structures that the learned potential PET-MAD relaxed and DFT didn't. The potential was trained on r²SCAN.", "Each energy has its own size correction, for the strain between the defect and its periodic copies, which the potential finds in a cell of 320 atoms.", "Fixed settings of the search for hops, unless a run says otherwise: BFGS relaxes the defect's forms to 0.015 eV/Å or for 150 steps, whichever comes first. A band starts with 5 to 9 images between its ends, and has springs of 1 eV/Å² and the improved tangent. FIRE moves it to 0.3 eV/Å or for 25 steps, and then, with its top image climbing and looser limits for the others, to 0.04 eV/Å or for 80 steps. A band that passes a resting place is split there. A top image that hasn't settled is then moved on its own, by BFGS. A hop is given up if its ends relax to other places, if over 0.12 eV/Å is left on its top image, or if an atom jumps over 2.2 Å between images. In a larger cell BFGS relaxes each form and saddle to 0.01 eV/Å or for 110 steps, with a saddle kept from moving along its band. Any band still running 120 minutes into the search is stopped, and so is any relaxation at 180 minutes.", "Fixed settings of DFT's correction of a hop: it takes up to 10 quasi-Newton steps, which start from the potential's force constants and move no atom over 0.2 Å. They end once the next is predicted to change the energy by under 0.02 eV, or 0.06 after the last that is allowed, and that change is added. A saddle whose first forces reach 0.15 eV/Å (rms) is also tested by a step off it, if any step is left."], "caution": "Some of these results are doubtful; see the notes after them.", "values": {"barrier_eV": 4.09, "path_crosses_the_crystal": "in the ab plane", "hops_calculated_in_DFT": [{"between": "two N sites", "length_Å": 3.02, "direction": "along a", "saddle_above_the_lowest_form_eV": 4.09}], "neighbours_of_the_moving_atom": {"at_the_limiting_saddle": "2 Ti at 1.80 Å, 2 more Ti at 2.54 Å and 4 C at 2.61 to 2.74 Å", "nearest_other_atom_there": "Ti at 2.75 Å", "nearest_Ti_there_had_they_not_moved": "1.52 Å", "nearest_Ti_when_it_is_on_its_lattice_site": "6 at 2.14 Å"}, "size_correction_in_the_barrier_eV": -0.11, "by_the_learned_potential_alone": {"barrier_eV": 3.55, "energies_along_the_limiting_hop_without_size_correction_eV": [0.0, 1.22, 2.99, 3.66, 2.87, 1.15, 0.0], "limiting_hop_bows_by_Å": 0.0}}, "structure": {"cell": {"a": 3.025, "c": 4.275}, "sites": [["Ti", "1a", 0, 0, 0], ["Ti", "1d", 0.5, 0.5, 0.5], ["C", "1b", 0, 0, 0.5], ["N", "1c", 0.5, 0.5, 0]], "relaxed_in": "r²SCAN", "starting_structure": "an ordered model of a disordered alloy, made by putting other elements into a structure from the Materials Project or the Crystallography Open Database and relaxing it with the learned potential PET-OMat"}, "ground_state": {"method": "r²SCAN", "program": "dft", "energy_above_hull_meV_per_atom": 6, "magnetic_order": "none"}, "notes_on_the_results": {"notes": ["On the potential's vacancy and saddle, r²SCAN found forces of 0.14 eV/Å (rms). Relaxing them in r²SCAN moved atoms by up to 0.06 Å. That took 1 step for the vacancy and 1 step for the saddle.", "No barrier is given for all three directions, since the search in the learned potential found no path in all three directions among the hops of up to 6.0 Å that it screened. It dropped 4 of those, for lying over about 5 eV halfway or for sliding to another resting place. Longer hops weren't tried.", "The potential's own barrier is rough, as any over 3 eV is, since a potential learns few cells that are so squeezed.", "In the supercell the potential has 3.66 eV for the saddle that limits its own easiest path, and on the same structures, with no atom moved, a second potential, PET-OMat, has 3.75 eV.", "The search follows a limited number of forms and hops, and can miss a lower path. Of 5 candidate hops, 1 was followed to a saddle.", "The remaining notes are on the crystal's structure and ground state.", "The crystal lies 6 meV per atom above another structure of this formula, one from our own calculations in space group I4_1/amd."]}, "run_times": {"this_property": ["The learned potential PET-MAD, relaxations and nudged elastic bands for a vacancy's hops (63 atoms, at least 1 path, minima and saddles relaxed again with 319 atoms): 92 s on 16 vCPUs (AMD EPYC).", "The learned potential PET-MAD, finite-difference Hessian to precondition DFT's steps, 2 runs (63 atoms): 59 to 68 s each on 4 vCPUs (AMD EPYC).", "r²SCAN single point, 5 runs (63 atoms, 5×5×5 k-mesh): 24 to 97 s each on 16 vCPUs (AMD EPYC), summing to 4.5 min.", "Together these used 1.8 vCPU-hours."]}}